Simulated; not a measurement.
{"formula": "Cd4P2I3", "space_group": "Pbca", "property": "formation and cohesive energy", "units": {"formation energy": "eV per atom", "cohesive energy": "eV per atom"}, "notes": ["The measured volume is a single paper's, mostly at room temperature, and other papers' can differ from it by 1 or 2%.", "These energies are for 0 K, without zero-point motion, and without spin–orbit coupling unless their method names it.", "The starting structure is a measured one from the Crystallography Open Database, with 72 atoms in the primitive cell.", "A method without structure_from relaxed the crystal itself. Its time sums all of its runs on this crystal, with any search of magnetic orders. A method with structure_from starts from that ground state, whose runs its time leaves out, and so does one with relaxed_again_from, which then relaxes the crystal by its own method. Runs on elements and free atoms, which many crystals share, are mostly left out too. Machines differ, so like runs' times can differ severalfold. K-points are counted before symmetry."], "calculated": {"the local density approximation": [{"method": "LDA", "program": "our DFT code", "notes": ["Its PAW files were made for PBE, and in tests two programs' LDA formation energies typically differed by 0.01 eV per atom, and by 0.02 in oxides."], "values": {"formation energy": -0.309}, "volume_above_measured_percent": -5.7, "vCPU_hours": 3.3, "longest_run": "Our DFT code, LDA single point with band energies (72 atoms, 8 k-points, bands at 40 k-points): 3.2 min on 16 vCPUs (Intel Xeon)"}], "GGAs": [{"method": "AM05", "program": "VASP 6.6.1", "values": {"formation energy": -0.314}, "volume_above_measured_percent": -0.1}, {"method": "BLYP", "program": "our DFT code", "values": {"formation energy": -0.371}, "volume_above_measured_percent": 14.2, "vCPU_hours": 2.8, "longest_run": "Our DFT code, BLYP single point (72 atoms, 3×3×3 k-mesh): 2.4 min on 16 vCPUs (Intel Xeon)"}, {"method": "PBE", "program": "VASP 6.6.1", "values": {"formation energy": -0.353}, "volume_above_measured_percent": 4.9}, {"method": "PBE", "program": "our DFT code", "values": {"formation energy": -0.356}, "volume_above_measured_percent": 5.1, "vCPU_hours": 5.4, "longest_run": "Our DFT code, PBE single point with band energies (72 atoms, 4 k-points, bands at 40 k-points): 4.8 min on 16 vCPUs (AMD EPYC)"}, {"method": "PBEsol", "program": "our DFT code", "values": {"formation energy": -0.326}, "volume_above_measured_percent": -1.9, "vCPU_hours": 4.1, "longest_run": "Our DFT code, PBEsol single point with band energies (72 atoms, 8 k-points, bands at 19 k-points): 5.4 min on 16 vCPUs (Intel Xeon)"}, {"method": "PBEsol", "program": "VASP 6.6.1", "values": {"formation energy": -0.322}, "volume_above_measured_percent": -2.1}, {"method": "revPBE", "program": "our DFT code", "values": {"formation energy": -0.348}, "volume_above_measured_percent": 9.7, "vCPU_hours": 2.9, "longest_run": "Our DFT code, revPBE single point with band energies (72 atoms, 4 k-points, bands at 42 k-points): 3.5 min on 16 vCPUs (Intel Xeon)"}, {"method": "RPBE", "program": "our DFT code", "values": {"formation energy": -0.351}, "volume_above_measured_percent": 11.5, "vCPU_hours": 5.9, "longest_run": "Our DFT code, RPBE single point with band energies (72 atoms, 4 k-points, bands at 42 k-points): 9.0 min on 16 vCPUs (AMD EPYC)"}], "GGAs with dispersion forces": [{"method": "BEEF-vdW", "program": "VASP 6.6.1", "values": {"formation energy": -0.36}, "volume_above_measured_percent": 7.3}, {"method": "optB86b-vdW", "program": "VASP 6.6.1", "values": {"formation energy": -0.336}, "volume_above_measured_percent": 0.4}, {"method": "optB88-vdW", "program": "VASP 6.6.1", "values": {"formation energy": -0.359}, "volume_above_measured_percent": 2.7}, {"method": "PBE+D3", "program": "our DFT code", "values": {"formation energy": -0.326}, "volume_above_measured_percent": -0.8, "vCPU_hours": 2.1, "longest_run": "Our DFT code, PBE+D3 single point with band energies (72 atoms, 4 k-points, bands at 39 k-points): 2.7 min on 16 vCPUs (Intel Xeon)"}, {"method": "rev-vdW-DF2", "program": "VASP 6.6.1", "values": {"formation energy": -0.339}, "volume_above_measured_percent": 0.9}, {"method": "revPBE+D3", "program": "our DFT code", "values": {"formation energy": -0.304}, "volume_above_measured_percent": -2.5, "vCPU_hours": 3.2, "longest_run": "Our DFT code, revPBE+D3 single point with band energies (72 atoms, 8 k-points, bands at 39 k-points): 5.4 min on 16 vCPUs (Intel Xeon)"}, {"method": "rVV10", "program": "VASP 6.6.1", "values": {"formation energy": -0.344}, "volume_above_measured_percent": 4.4}, {"method": "vdW-DF-cx", "program": "VASP 6.6.1", "values": {"formation energy": -0.319}, "volume_above_measured_percent": -1.5}, {"method": "vdW-DF2", "program": "VASP 6.6.1", "values": {"formation energy": -0.365}, "volume_above_measured_percent": 14.1}, {"method": "vdW-DF3-opt2", "program": "VASP 6.6.1", "values": {"formation energy": -0.333}, "volume_above_measured_percent": 0.0}], "meta-GGAs": [{"method": "LAK", "program": "VASP 6.6.1", "values": {"formation energy": -0.509}, "volume_above_measured_percent": 8.1}, {"method": "MS2", "program": "VASP 6.6.1", "values": {"formation energy": -0.3}, "volume_above_measured_percent": 0.7}, {"method": "OFR2", "program": "VASP 6.6.1", "notes": ["In our tests this functional took one or more elements, which it isn't run on, to energies that seem too low by over 0.1 eV per atom. A compound could do the same."], "values": {"formation energy": -0.398}, "volume_above_measured_percent": -0.9}, {"method": "revTPSS", "program": "VASP 6.6.1", "notes": ["In our tests this functional took one or more elements, which it isn't run on, to energies that seem too low by over 0.1 eV per atom. A compound could do the same."], "values": {"formation energy": -0.305}, "volume_above_measured_percent": 0.9}, {"method": "r²SCAN", "program": "our DFT code", "values": {"formation energy": -0.46, "cohesive energy": 2.11}, "volume_above_measured_percent": 2.3, "vCPU_hours": 1.9, "longest_run": "Our DFT code, r²SCAN single point with band energies (72 atoms, 4 k-points, bands at 39 k-points): 1.9 min on 16 vCPUs (AMD EPYC)"}, {"method": "r²SCAN", "program": "VASP 6.6.1", "values": {"formation energy": -0.459, "cohesive energy": 2.11}, "volume_above_measured_percent": 2.1}, {"method": "r²SCAN+D3", "program": "our DFT code", "values": {"formation energy": -0.445}, "volume_above_measured_percent": -0.1, "vCPU_hours": 3.3, "longest_run": "Our DFT code, r²SCAN+D3 single point with band energies (72 atoms, 4 k-points, bands at 39 k-points): 5.2 min on 16 vCPUs (Intel Xeon)"}, {"method": "r²SCAN+D4", "program": "our DFT code", "values": {"formation energy": -0.455}, "volume_above_measured_percent": 0.6, "vCPU_hours": 3.2, "longest_run": "Our DFT code, r²SCAN+D4 single point with band energies (72 atoms, 4 k-points, bands at 39 k-points): 3.6 min on 16 vCPUs (Intel Xeon)"}, {"method": "r²SCAN+rVV10", "program": "our DFT code", "values": {"formation energy": -0.443, "cohesive energy": 2.31}, "volume_above_measured_percent": -0.1, "vCPU_hours": 2.5, "longest_run": "Our DFT code, r²SCAN+rVV10 single point with band energies (72 atoms, 4 k-points, bands at 39 k-points): 3.7 min on 16 vCPUs (Intel Xeon)"}, {"method": "r²SCAN-L", "program": "VASP 6.6.1", "notes": ["In our tests this functional took one or more elements, which it isn't run on, to energies that seem too low by over 0.1 eV per atom. A compound could do the same."], "values": {"formation energy": -0.437}, "volume_above_measured_percent": 2.9}, {"method": "SCAN", "program": "VASP 6.6.1", "values": {"formation energy": -0.41}, "volume_above_measured_percent": 1.1}, {"method": "r²SCAN+rVV10, corrected for spin–orbit coupling", "program": "our DFT code", "structure_from": "r²SCAN+rVV10", "spin_orbit_shift_from": {"formation energy": "r²SCAN+rVV10+SOC in our DFT code"}, "values": {"formation energy": -0.435}, "vCPU_hours": 1.6, "longest_run": "Our DFT code, r²SCAN+rVV10+SOC single point with band energies (72 atoms, 4 k-points, bands at 11 k-points): 6.0 min on 16 vCPUs (Intel Xeon)"}, {"method": "r²SCAN, corrected for spin–orbit coupling", "program": "our DFT code", "structure_from": "r²SCAN", "spin_orbit_shift_from": {"formation energy": "r²SCAN+SOC in our DFT code"}, "values": {"formation energy": -0.452}, "vCPU_hours": 2.0, "longest_run": "Our DFT code, r²SCAN+SOC single point with band energies (72 atoms, 4 k-points, bands at 10 k-points): 7.5 min on 16 vCPUs (Intel Xeon)"}], "hybrid functionals": [{"method": "B3LYP", "program": "our DFT code", "values": {"formation energy": -0.458}, "volume_above_measured_percent": 9.7, "vCPU_hours": 7.2, "longest_run": "Our DFT code, r²SCAN single point with band energies (72 atoms, 4 k-points, bands at 42 k-points): 4.2 min on 16 vCPUs (Intel Xeon)"}, {"method": "HSE06", "program": "our DFT code", "values": {"formation energy": -0.44}, "volume_above_measured_percent": 3.0, "vCPU_hours": 7.9, "longest_run": "Our DFT code, r²SCAN single point with band energies (72 atoms, 4 k-points, bands at 39 k-points): 9.5 min on 16 vCPUs (AMD EPYC)"}, {"method": "HSE06+D3", "program": "our DFT code", "values": {"formation energy": -0.401}, "volume_above_measured_percent": -3.5, "vCPU_hours": 6.6, "longest_run": "Our DFT code, r²SCAN+rVV10 single point with band energies (72 atoms, 8 k-points, bands at 39 k-points): 3.8 min on 16 vCPUs (Intel Xeon)"}, {"method": "HSEsol", "program": "our DFT code", "values": {"formation energy": -0.419}, "volume_above_measured_percent": -1.7, "vCPU_hours": 29, "longest_run": "Our DFT code, HSEsol relaxation (72 atoms, 1 k-point, 7 steps): 30 min on 32 vCPUs (Intel Xeon)"}, {"method": "PBE0", "program": "our DFT code", "values": {"formation energy": -0.451}, "volume_above_measured_percent": 2.6, "vCPU_hours": 6.9, "longest_run": "Our DFT code, r²SCAN single point with band energies (72 atoms, 4 k-points, bands at 39 k-points): 4.7 min on 16 vCPUs (Intel Xeon)"}, {"method": "r²SCAN0", "program": "our DFT code", "values": {"formation energy": -0.525}, "volume_above_measured_percent": 1.3, "vCPU_hours": 7.5, "longest_run": "Our DFT code, r²SCAN single point with band energies (72 atoms, 4 k-points, bands at 39 k-points): 6.6 min on 16 vCPUs (Intel Xeon)"}, {"method": "r²SCANh", "program": "our DFT code", "values": {"formation energy": -0.488}, "volume_above_measured_percent": 1.9, "vCPU_hours": 8.2, "longest_run": "Our DFT code, r²SCAN relaxation (72 atoms, 3×3×3 k-mesh, 6 steps): 7.5 min on 16 vCPUs (Intel Xeon)"}, {"method": "HSE06, corrected for spin–orbit coupling", "program": "our DFT code", "structure_from": "HSE06", "spin_orbit_shift_from": {"formation energy": "r²SCAN+SOC in our DFT code"}, "values": {"formation energy": -0.431}, "vCPU_hours": 6.1, "longest_run": "Our DFT code, HSE06+SOC single point (72 atoms, 2 k-points): 8.1 min on 32 vCPUs (Intel Xeon)"}]}, "without_a_value": [{"methods": ["HSE06 in VASP"], "why": "It gave no result. The cell is over our size limit for HSE06 in VASP, which counts its volume, electrons and k-points."}, {"methods": ["r²SCAN in ABINIT"], "why": "It gave no result. The electrons did not reach self-consistency."}], "notes_on_the_results": {"notes_on_several_methods": [{"methods": "all", "note": "Its formation energy is from hcp Cd (space group P6_3/mmc), black P (space group Cmce; measured enthalpies usually start from red P or else from white P, which lies higher) and solid I₂ (space group Cmce)."}]}}